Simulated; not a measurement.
{"formula": "CsNaLiAs", "space_group": "P2_1/m", "property": "band gap", "method": {"name": "HSE06, without phonons or spin–orbit coupling, but for the values that name the coupling", "program": "dft", "known_error": "In our tests on 150 semiconductors to which it gave 1 to 4 eV, HSE06 missed the measured gap by 0.3 eV on average, and was up to about 1 eV too narrow in ionic ones."}, "values": {"band_gap_eV": 1.09, "gap_type": "direct", "valence_top_at": "Γ", "conduction_bottom_at": "Γ", "least_direct_gap_eV": 1.09, "band_gap_with_spin_orbit_eV": 1.08}, "structure": {"cell": {"a": 7.297, "b": 4.73, "c": 6.848, "beta": 91.93}, "sites": [["Cs", "2e", 0.226, 0.25, 0.0932], ["Na", "2e", 0.4601, 0.25, 0.6232], ["Li", "2e", 0.0653, 0.25, 0.5729], ["As", "2e", 0.77, 0.25, 0.3492]], "relaxed_in": "r²SCAN+rVV10", "starting_structure": "a calculated one from the Open Quantum Materials Database"}, "ground_state": {"method": "r²SCAN+rVV10", "program": "dft", "energy_above_hull_meV_per_atom": 22, "band_gap_eV": 0.86, "magnetic_order": "none"}, "notes_on_the_results": {"notes": ["The gap with spin–orbit coupling is HSE06's, less the 0.01 eV that the coupling takes from the gap in r²SCAN on this structure."]}, "run_times": {"this_property": ["HSE06 single point with band energies (8 atoms, 64 k-points, bands at 1 k-point): 16 s on 16 vCPUs (Intel Xeon).", "r²SCAN single point, 2 runs (8 atoms): 6 s (48 k-points) and 16 s (160 k-points) on 4 vCPUs (Intel Xeon).", "r²SCAN single point with band energies (8 atoms, 100 k-points, bands at 164 k-points): 10 s on 16 vCPUs (Intel Xeon).", "r²SCAN single point with band energies (8 atoms, 100 k-points, bands at 5 k-points): 12 s on 4 vCPUs (Intel Xeon).", "r²SCAN+SOC single point with band energies (8 atoms, 72 k-points, with a search for the band edges over many further k-points): 12 s on 16 vCPUs (Intel Xeon).", "Together these used 12 vCPU-minutes.", "Of these, the runs added for a study of the band edges with spin–orbit coupling (methods run: r²SCAN, r²SCAN+SOC) used 8.1 vCPU-minutes.", "A calculation may also rest on runs that weren't added for it."]}}